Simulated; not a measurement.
{"formula": "Ce2Pt8P", "space_group": "Amm2", "property": "magnetic moments under pressure", "method": {"name": "r²SCAN, from cells of slightly less and more volume with the shape and atoms relaxed, at 0 K", "program": "dft", "known_error": "In our tests of r²SCAN on three strongly magnetic metals, the net moment's fall with pressure was within 12% of the measured one in two of them, but three times too small in YFe₂, and in 29 crystals whose d ln m/d ln V was 1 or more, another meta-GGA found no magnetic order in half, and typically differed by a factor of two in the rest."}, "notes": ["The values leave out spin–orbit coupling.", "The remaining notes are on the crystal's structure and ground state.", "r²SCAN leaves the 4f electron of trivalent Ce at the Fermi level, which can make an insulator a metal. A partly filled 4f shell has several states in r²SCAN, and a calculation can end in one that is up to 0.1 eV per atom above the lowest.", "r²SCAN can give a metal moments that are too large, or that the real one lacks, and can choose the wrong order."], "caution": "Some of these results are doubtful; see the notes after them.", "structure": {"cell": {"a": 4.272, "b": 17.46, "c": 5.42}, "sites": [["Ce", "4d", 0, 0.1244, 0], ["Pt", "2a", 0, 0, 0.4898], ["Pt", "2b", 0.5, 0, 0.8636], ["Pt", "4d", 0, 0.2008, 0.5024], ["Pt", "4e", 0.5, 0.1097, 0.4949], ["Pt", "4e", 0.5, 0.247, 0.7592], ["P", "2b", 0.5, 0, 0.2717]], "relaxed_in": "r²SCAN", "starting_structure": "a calculated one from the Materials Project"}, "values": {"log_moment_slope_with_log_volume": null, "hydrostatic_bulk_modulus_GPa": null}, "ground_state": {"method": "r²SCAN", "program": "dft", "energy_above_hull_meV_per_atom": 0, "magnetic_order": "ferromagnetic", "kind_of_order_is_decided_in_this_method": false}, "notes_on_the_results": {"notes": ["Under pressure the cell's shape doesn't follow smoothly, so the numbers that follow may be far off, and don't count as results. With 2% less and more volume (steps of 0.02 in ln V), and the shape and atoms relaxed, in the same magnetic order, the pressure changes by +3.62 and −3.30 GPa, which is a bulk modulus of 173 GPa. Each 1% of volume changes a by 0.27%, b by 0.40% and c by 0.33%. The integral of the spin density's size, which is 0.19 μB per atom, changes by −2.21% when squeezed and by +1.68% when stretched, but some spins turn over, so no slope is given.", "Its elastic constants didn't settle whether the structure is mechanically stable, and these results are for it with its symmetry kept.", "The remaining notes are on the crystal's structure and ground state.", "The magnetic order is undecided, since the lowest states are too close to rank with confidence."]}, "run_times": {"this_property": ["r²SCAN relaxation in a fixed cell, 8 runs (11 atoms, 432 k-points, spin-polarised): from 7.5 min (3 steps) to 26 min (6 steps) on 16 vCPUs (AMD EPYC), summing to 2.3 h.", "r²SCAN relaxation in a fixed cell, with its SCF unconverged, 5 runs (11 atoms, 432 k-points, spin-polarised): 4.8 to 6.0 min each on 16 vCPUs (AMD EPYC), summing to 27 min.", "Together these used 44 vCPU-hours."]}}